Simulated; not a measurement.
{"formula": "BeTe", "space_group": "F-43m", "property": "Pockels effect", "method": {"name": "r²SCAN perturbation theory for χ⁽²⁾, the Raman tensors, the Born charges and the vibrations at Γ, in a clamped cell at 0 K and at low optical frequency", "program": "The DFT code for the response and the vibrations, and 0.2.0 for the crystal's structure, with our own scripts for combining those by Veithen, Gonze and Ghosez's formula", "known_error": "In our tests on ten bulk crystals with gaps over 1.5 eV in r²SCAN, a main entry was typically 16% from the measured one and 0.6 to 1.3 times it, but three or four times off against films of AlN and GaN, and other entries were rougher."}, "notes": ["r is in Voigt's notation, with x, y and z along a, b and c. Symmetry gives the entries that aren't listed, and all change sign in the inverted crystal.", "Each largest value is over all polarisations of the light and directions of the field. The field's sense, which isn't given, is the one that makes r positive, and its parts' signs follow that.", "A field E changes the refractive index n by −n³rE/2.", "A direction in square brackets is a lattice vector's.", "The values leave out spin–orbit coupling.", "The remaining notes are on the crystal's structure and ground state.", "The gap in r²SCAN is typically 20 to 30% too narrow, by our tests.", "With spin–orbit coupling a gap in r²SCAN is usually too narrow, so it needn't be nearer the real one than the gap without."], "values": {"largest_r_pm_per_V": 0.09, "largest_n3r_pm_per_V": 1.62, "largest_n3r_over_the_permittivity_along_the_field_pm_per_V": 0.2, "of_the_largest_r": {"light_polarised": "along [111]", "field": "along [111]", "electrons_part_pm_per_V": -0.81, "ions_part_pm_per_V": 0.9, "clamped_permittivity_along_the_field": 8.19, "vibrations_that_give_most": [{"frequency_cm-1": 456, "part_pm_per_V": 0.9, "kinetic_energy": "93% on Be"}]}, "r_pm_per_V": {"r41": 0.08}, "electrons_parts_pm_per_V": {"r41": -0.7}, "ions_parts_pm_per_V": {"r41": 0.78}, "refractive_index": 2.625}, "measured": ["Measured: refractive index 2.65 (at 589 nm)."], "structure": {"cell": {"a": 5.658}, "sites": [["Be", "4a", 0, 0, 0], ["Te", "4c", 0.25, 0.25, 0.25]], "relaxed_in": "r²SCAN", "starting_structure": "a calculated one from the Materials Project"}, "ground_state": {"method": "r²SCAN", "program": "dft", "energy_above_hull_meV_per_atom": 0, "magnetic_order": "none"}, "notes_on_the_results": {"notes": ["The electrons' response keeps r²SCAN's own gap, which is about 2.4 eV on its k-mesh, though a mesh can miss the band edges. The cell is clamped, as above its acoustic resonances, so the part that a piezoelectric strain adds is left out.", "The product n³r is largest for about the same light and field as r.", "The ratio of n³r to the clamped permittivity along the field is largest for about the same light and field as r.", "The largest r is a small remainder of larger parts that nearly cancel, so in proportion it's less sure than usual, and may depend much on the structure.", "The structure was relaxed with older ones."]}, "run_times": {"this_property": ["r²SCAN DFPT Γ-point phonons, permittivity and Born charges with their ground state (2 atoms, 6×6×6 k-mesh, further k-points of its own for the field's response): 6 s on 16 vCPUs (Intel Xeon).", "r²SCAN DFPT Raman tensors and χ⁽²⁾ with their ground state (2 atoms, 4×4×4 k-mesh, further k-points of its own for the field's response): 6 s on 16 vCPUs (Intel Xeon).", "Together these used 3.2 vCPU-minutes."]}}